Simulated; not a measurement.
{"formula": "FeB", "space_group": "Cmcm", "property": "shifts of the vibrations at Γ with pressure", "method": {"name": "harmonic modes at Γ, from force constants by displacements in r²SCAN, in cells with 2% less and more volume, with the shape and atoms relaxed, in the same magnetic order", "program": "The DFT code, with our own scripts for the modes and their slopes", "known_error": "In our only test on a metal, Sb, the slope was nearly twice the measured one, while in 14 insulators without moments, half of 62 measured slopes, all under 10 cm⁻¹ per GPa, were met within 0.4."}, "notes": ["A Grüneisen parameter is −d ln ν/d ln V, and a slope is that times the frequency over the bulk modulus, both at zero pressure and 0 K.", "In our tests, two codes' Grüneisen parameters differed by up to 0.15 for lines above 170 cm⁻¹, and mostly by up to 0.4 for those from 90 to 150, and none under 90 was compared.", "The k-points can move a metal's low modes far: in our tests a denser mesh raised one by half in one metal, and made a large imaginary one real in another.", "The remaining notes are on the crystal's structure and ground state.", "r²SCAN can give a metal moments that are too large, or that the real one lacks, and can choose the wrong order."], "caution": "Some of these results are doubtful; see the notes after them.", "values": {"highest_mode_slope_cm-1_per_GPa": 3.4, "highest_mode_gruneisen_parameter": 1.08, "least_gruneisen_parameter_of_modes_from_50_cm-1": 1.08, "modes": [{"frequency_cm-1": 249, "symmetry": "B3g", "allowed_in": "Raman", "gruneisen_parameter": 2.4, "slope_cm-1_per_GPa": 2.3, "kinetic_energy_and_motion": "Fe 99%"}, {"frequency_cm-1": 256, "symmetry": "B1g", "allowed_in": "Raman", "gruneisen_parameter": 1.82, "slope_cm-1_per_GPa": 1.8, "kinetic_energy_and_motion": "Fe 99%"}, {"frequency_cm-1": 328, "symmetry": "Ag", "allowed_in": "Raman", "gruneisen_parameter": 1.99, "slope_cm-1_per_GPa": 2.5, "kinetic_energy_and_motion": "Fe 98%"}, {"frequency_cm-1": 490, "symmetry": "B1u", "allowed_in": "infrared", "gruneisen_parameter": 1.74, "slope_cm-1_per_GPa": 3.3, "kinetic_energy_and_motion": "B 84%, Fe 16%"}, {"frequency_cm-1": 536, "symmetry": "B2u", "allowed_in": "infrared", "gruneisen_parameter": 1.57, "slope_cm-1_per_GPa": 3.3, "kinetic_energy_and_motion": "B 84%, Fe 16%"}, {"frequency_cm-1": 537, "symmetry": "B1g", "allowed_in": "Raman", "gruneisen_parameter": 1.27, "slope_cm-1_per_GPa": 2.6, "kinetic_energy_and_motion": "B 99%"}, {"frequency_cm-1": 548, "symmetry": "B3u", "allowed_in": "infrared", "gruneisen_parameter": 1.49, "slope_cm-1_per_GPa": 3.2, "kinetic_energy_and_motion": "B 84%, Fe 16%"}, {"frequency_cm-1": 665, "symmetry": "Ag", "allowed_in": "Raman", "gruneisen_parameter": 1.24, "slope_cm-1_per_GPa": 3.2, "kinetic_energy_and_motion": "B 98%; stretches B–B"}, {"frequency_cm-1": 817, "symmetry": "B3g", "allowed_in": "Raman", "gruneisen_parameter": 1.08, "slope_cm-1_per_GPa": 3.4, "kinetic_energy_and_motion": "B 99%; stretches B–B"}], "bulk_modulus_GPa": 258, "percent_change_of_axes_for_1_percent_of_volume": {"a": 0.37, "b": 0.32, "c": 0.3}}, "measured": ["Measured on FeB (Pnma): bulk modulus 248 GPa (powder, X-ray diffraction in a diamond anvil cell to 24 GPa)."], "structure": {"cell": {"a": 2.905, "b": 7.593, "c": 2.922}, "sites": [["Fe", "4c", 0, 0.1457, 0.25], ["B", "4c", 0, 0.4336, 0.25]], "relaxed_in": "r²SCAN", "starting_structure": "a calculated one from the Materials Project"}, "ground_state": {"method": "r²SCAN", "program": "dft", "energy_above_hull_meV_per_atom": 0, "magnetic_order": "ferromagnetic"}, "notes_on_the_results": {"notes": ["If it's really a metal, free electrons largely hide the infrared lines.", "A separate calculation of its harmonic spectrum, by frozen waves, found no imaginary mode at its own wavevectors."]}, "run_times": {"this_property": ["r²SCAN relaxation in a fixed cell, 6 runs (4 atoms, 6,912 k-points, spin-polarised): from 14 s (1 step) to 21 s (4 steps) on 16 vCPUs (AMD EPYC), summing to 1.8 min.", "r²SCAN finite-difference Γ-point phonons with their ground state, 3 runs (4 atoms, 6,318 k-points, spin-polarised): 2.9 to 3.1 min each on 16 vCPUs (AMD EPYC), summing to 9.1 min.", "Together these used 2.9 vCPU-hours."]}}